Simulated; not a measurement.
{"formula": "ZrCl3", "space_group": "P6_3/mcm", "property": "relaxed structure and ground state", "method": {"name": "PBE", "program": "VASP 6.6.1", "in_general": "The crystal is relaxed with density functional theory in VASP, a plane-wave PAW code, using PBE, a GGA functional, with spin. DFT starts from a learned potential's guess (PET-MAD or PET-OMat) where that lies near the starting structure, and from the starting structure too where the guess goes far. A few collinear magnetic orders are tried wherever a moment survives, and the relaxation keeps the starting symmetry unless such an order lowers it. All this is at 0 K, for perfectly ordered crystals, without zero-point energy, spin–orbit coupling, a Hubbard U or long-range dispersion forces. VASP gives the energies, forces and stresses, and our own optimiser moves the atoms and the cell, with the stress corrected for the finite cutoff.", "caveats": ["This is the usual hexagonal ZrCl₃. We have no sound measured structure of a monoclinic one."]}, "caution": "Some of these results are doubtful; see the notes after them.", "values": {"volume_Å3_per_atom": 34.66, "density_g_per_cm3": 2.37, "formation_energy_eV_per_atom": -1.815, "band_gap_eV": 0.0, "magnetic_order": "none"}, "structure": {"cell": {"a": 7.26, "c": 6.074}, "sites": [["Zr", "2b", 0, 0, 0], ["Cl", "6g", 0.283, 0, 0.25]], "relaxed_in": "PBE", "starting_structure": "a calculated one from the Materials Project", "before_relaxation": {"space_group": "P6_3/mcm", "cell": {"a": 6.536, "c": 6.049}, "sites": [["Zr", "2b", 0, 0, 0], ["Cl", "6g", 0.3141, 0, 0.25]]}}, "notes_on_the_results": {"notes": ["Relaxed ZrCl₃: space group P6_3/mcm, 8 atoms in the primitive cell, 34.66 Å³ per atom, 2.37 g/cm³", "Neighbours: Zr has 6 Cl at 2.56 Å and 2 Zr at 3.04 Å [ZrCl₆ octahedron]. Cl has 2 Zr at 2.56 Å (73° apart).", "The strongest bonds, judged by their lengths, form chains, and the shortest contact between those is Cl–Cl at 4.38 Å.", "Formation energy: −1.815 eV per atom, from hcp Zr (space group P6_3/mmc) and Cl₂ molecules.", "Magnetism: no moments. No lower state came from starting with parallel or opposed spins.", "Band gap (PBE): none, so it is a metal. The density of states at the Fermi level, averaged over about 0.1 eV, is 0.36 per eV per atom."], "on_the_method": {"caveats": ["Its layers, chains or molecules are all but unbound in this functional, so its volume probably depends on where the relaxation stopped."]}}, "run_times": {"this_calculation": ["VASP, PBE single point, 6 runs (8 atoms): from 14 s (3×3×3 k-mesh, spin-polarised, light settings) to 40 s (80 k-points, spin-polarised, light settings) on 16 vCPUs, summing to 2.2 min.", "VASP, PBE single point, 4 runs (16 atoms, spin-polarised, light settings): from 65 s to 3.9 min (both of those: 48 k-points) on 32 vCPUs, summing to 7.4 min.", "The learned potential PET-OMat, finite-difference Hessian to precondition DFT's relaxation, 3 runs (8 atoms): 8 to 10 s each on 4 vCPUs (AMD EPYC), summing to 27 s.", "VASP, PBE relaxation, 3 runs (8 atoms): from 78 s (5×5×5 k-mesh, 4 steps) to 2.3 min (252 k-points, 5 steps) on 16 vCPUs, summing to 5.5 min.", "VASP, PBE single point with band energies (8 atoms, 5×5×5 k-mesh, bands at 232 k-points): 90 s on 16 vCPUs (AMD EPYC).", "Together these used 6.5 vCPU-hours."]}}